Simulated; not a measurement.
{"subject": "A step of wet etching: the Si–N bond of Si(NH₂)₂F–NHSiH₃, attacked in water by H₃PO₄, with 6 further water molecules", "context": "The cluster is a free molecule that stands for one site of silicon nitride, with no lattice to hold it. The etchant is met in hot phosphoric acid. Clusters and etchants are crossed systematically, so this needn't be a workable etch, and one step's rate isn't a film's etch rate.", "cluster_smiles": "N[Si:1](N)(F)[NH:2][SiH3]", "etchant_smiles": "[OH:3]P(O)(O)=O", "numbered_atoms": "1 is the centre, 2 leaves it, and 3 or an atom like it attacks. Protons on N, O, S and halogens are free to move, so the names are of the starting forms.", "total_charge": 0, "method": {"search": "A learned potential (OrbMol-v2), with a correction for the solvent that we fitted to DFT, searched at random for the complexes, intermediates and saddles, with protons passing directly or by way of the other molecules. It kept only paths on which the named etchant breaks the named bond, though a water may bind the centre too, and which leave the cluster's other bonds whole. So an attack by another of the molecules, on another bond or on a capping group may be faster. Most of that search ran on a quicker network that we taught to copy the potential, which then refined the lowest. All structures are closed shells, so no path by way of radicals, or of the solid's own electrons and holes, was searched.", "structures_and_vibrations": "B3LYP-D4 in PySCF, in a C-PCM continuum of water with SMD's radii (but at least 2 Å for metals), then converged the lowest candidates, followed each saddle downhill to both its ends by relaxations in short steps, and gave the vibrations, by differences of its forces. Its basis is def2-SVP on H to F, and def2-TZVP on heavier atoms without the main groups' f functions, with diffuse functions on N, chalcogens and halogens. Every structure, vibration and energy here is from DFT or beyond. ", "energies": "Final energies are single points by PySCF, in the def2-TZVPD basis with density fitting, in SMD's continuum of water at 25 °C, with SMD18's radii for Br and I and at least 2 Å for each metal. Elements past Kr have def2's scalar-relativistic core potentials, and there is no other relativity, no spin–orbit coupling and no counterpoise correction. The second continuum is C-PCM, with 1.2 times the van der Waals radii (1.32 Å for H, and at least 2.4 Å for metals) and no surface tensions. The values in a vacuum are on the same structures. There most ions with two or more negative charges don't bind their last electrons, which only the basis holds in. CCSD(T) is a composite estimate of its basis limit in a vacuum, with ωB97M-V's solvation energy added: Hartree–Fock in quadruple zeta, MP2's correlation extrapolated from triple and quadruple zeta (both by PySCF), and Psi4's DLPNO-CCSD(T) less its local MP2 in triple zeta, with its normal cut-offs, but for a tight one on pairs and looser ones on triples. The bases are jun-cc-pV(n+d)Z for H, B to F and Al to Cl, cc-pwCVnZ for the d block, and aug-cc-pwCVnZ less its highest diffuse shell for the heavier p block, with core potentials from Cu on. The d block's outer cores and the heavier p block's d shells are correlated, and other cores are frozen. On 14 small reactions of ours, the local approximation was 0.014 eV (0.6% of their mean size) from canonical CCSD(T) on average, and at most 0.04 eV (3%), and bound every complex a little too weakly.", "charges_and_bond_orders": "Charges, Wiberg's bond orders (both in intrinsic atomic orbitals) and frontier levels are ωB97M-V's in SMD. Atoms are numbered by their lines in that point's own structure, and angles are in degrees.", "free_energies": "A free energy adds to each method's energy the zero-point and thermal terms of a rigid rotor and harmonic oscillator, with Grimme's free-rotor entropy for soft modes, at 1 mol/L. Each state is the lowest arrangement that was found for it, with no symmetry number or entropy of conformers, so values are for one bond. Changes of conformer and of hydrogen bonds, the moves of protons away from an intermediate's centre or within the reactants' and products' complexes, and a metal's uptake of water are all taken to be fast.", "barriers_and_rates": "The barrier is the largest rise in free energy along the path, from the separate reactants, their complex, or any intermediate that is reached before that rise's top. B3LYP-D4, with estimated thermal terms, judges which minima off the path are so reached. But where such a minimum seemed deep enough to raise the barrier, and its way in lay within about 30 kJ/mol of that top, ωB97M-V at 25 °C settles it for all methods. Every method's barrier is along the path that is lowest by ωB97M-V, which needn't be its own lowest. Rates are Eyring's, with no tunnelling or recrossing. The continuum is that of pure water at 25 °C at every temperature, which is a rough stand-in for a hot or concentrated bath, and its own entropy is counted in the energy. Bringing molecules together costs a gas's entropy here, so a barrier from the separate reactants probably grows too fast with temperature, by roughly 15 kJ/mol in 100 K, and these rates give no reliable activation energy."}, "known_errors": "These calculations missed their check against measurements, in every method. On 31 measured rates of molecules in water, ωB97M-V's barriers are 13 kJ/mol (17%) off on average, which is over a hundredfold in rate. It orders 49 of 53 clearly different pairs of molecules' rates rightly, but its differences are about as far off as the measured ones are large. Against 19 etch rates of Si, Ge and their compounds, each taken as one site's barrier, it's 27 kJ/mol (30%) off, and orders only 16 of 21 clear pairs rightly, so it doesn't predict selectivities. Its 22 activation energies are 30 kJ/mol (51%) too low on average. No molecule tested an oxidation, fluoride's attack on Si, or any bond of Si or Ge but Si–O, and nothing tested HfO₂, ZrO₂, a low-k film or any III–V compound but AlN. For Si–N bonds, ωB97M-V's barriers are 38 kJ/mol (40%) too low on average against six etch rates of silicon nitride, and they wrongly make it faster than silica in dilute HF. In our own tests, three new searches in place of the one, with an earlier and less thorough way of following them up, moved 102 barriers by 4 kJ/mol (6%) on average, 13 of them by over 10, and by at most 26. Converging and vibrating the structures again in a triple-zeta basis on every atom moved 21 smaller cases' barriers by 1.2 kJ/mol (1.4%) on average, and by at most 4. The forces leave out the grid's response. Adding it, on a finer grid, moved 34 structures' free energies by 0.3 kJ/mol on average (0.4% of a typical barrier), and by at most 3.", "separate_reactants": {"about": "The zero of every level is the cluster alone at 1 mol/L, and the etchant together with its waters at 1 mol/L, each in the continuum.", "cluster": {"centre": "Si2", "centre's_charge": 1.85, "centre's_neighbours": [{"atoms": "Si2–N5", "group": "NH(Si), which leaves", "length_ang": 1.715, "bond_order": 0.76, "charge": -1.21, "hydrogen_bonds_accepted": 0}, {"atoms": "Si2–N1", "group": "NH₂", "length_ang": 1.704, "bond_order": 0.82, "charge": -1.06, "hydrogen_bonds_accepted": 0, "angle_from_the_leaving_atom": 121}, {"atoms": "Si2–N3", "group": "NH₂", "length_ang": 1.691, "bond_order": 0.86, "charge": -1.05, "hydrogen_bonds_accepted": 0, "angle_from_the_leaving_atom": 106}, {"atoms": "Si2–F4", "group": "F", "length_ang": 1.635, "bond_order": 0.59, "charge": -0.6, "hydrogen_bonds_accepted": 0, "angle_from_the_leaving_atom": 104}], "highest_filled_eV": -9.524, "lowest_empty_eV": 0.815}, "etchant_with_its_waters": {"molecules": "H₃PO₄ + 6 H₂O", "highest_filled_eV": -11.023}}, "mechanism": "associative: the centre takes a new group, and the bond breaks afterwards", "lowest_path_found": [{"point": "the reactants' complex", "molecules": "Si₂H₉N₃F⁺ + H₂PO₄⁻ + 6 H₂O", "free_energy_at_25_C_kJ_per_mol": {"ωB97M-V": 13.1, "PBE0-D3(BJ)": 6.5, "r²SCAN-D4": 7.3, "LC-ωPBE-D3(BJ)": 10.2, "ωB97M-V in C-PCM": 28.2}, "energy_without_thermal_terms_by_ωB97M-V_kJ_per_mol": -62.1, "centre": "Si2", "centre's_charge": 1.9, "centre's_neighbours": [{"atoms": "Si2–N5", "group": "NH(Si), which leaves", "length_ang": 1.683, "bond_order": 0.86, "charge": -1.19, "hydrogen_bonds_accepted": 0}, {"atoms": "Si2–N1", "group": "NH₂", "length_ang": 1.688, "bond_order": 0.85, "charge": -1.03, "hydrogen_bonds_accepted": 1, "angle_from_the_leaving_atom": 117}, {"atoms": "Si2–N3", "group": "NH₃", "length_ang": 1.804, "bond_order": 0.6, "charge": -0.81, "hydrogen_bonds_accepted": 0, "angle_from_the_leaving_atom": 107}, {"atoms": "Si2–F4", "group": "F", "length_ang": 1.61, "bond_order": 0.64, "charge": -0.57, "hydrogen_bonds_accepted": 0, "angle_from_the_leaving_atom": 114}]}, {"point": "saddle 1", "what": "Between the two ends of its descents, Si2–O10 forms.", "unstable_mode_per_cm": "58i", "that_mode_mostly_changes": ["Si2–O10"], "free_energy_at_25_C_kJ_per_mol": {"ωB97M-V": 13.7, "PBE0-D3(BJ)": 15.5, "r²SCAN-D4": 14.2, "LC-ωPBE-D3(BJ)": 10.8, "ωB97M-V in C-PCM": 32.2}, "energy_without_thermal_terms_by_ωB97M-V_kJ_per_mol": -49.5, "centre": "Si2", "centre's_charge": 1.89, "centre's_neighbours": [{"atoms": "Si2–N5", "group": "NH(Si), which leaves", "length_ang": 1.69, "bond_order": 0.83, "charge": -1.2, "hydrogen_bonds_accepted": 0}, {"atoms": "Si2–N1", "group": "NH₃", "length_ang": 1.82, "bond_order": 0.56, "charge": -0.81, "hydrogen_bonds_accepted": 0, "angle_from_the_leaving_atom": 109}, {"atoms": "Si2–N3", "group": "NH₂", "length_ang": 1.672, "bond_order": 0.9, "charge": -1.05, "hydrogen_bonds_accepted": 0, "angle_from_the_leaving_atom": 120}, {"atoms": "Si2–F4", "group": "F", "length_ang": 1.621, "bond_order": 0.62, "charge": -0.59, "hydrogen_bonds_accepted": 0, "angle_from_the_leaving_atom": 107}, {"atoms": "Si2–O10", "group": "O(P)", "length_ang": 2.912, "bond_order": 0.05, "charge": -1.03, "hydrogen_bonds_accepted": 1, "angle_from_the_leaving_atom": 77}], "other_imaginary_modes_counted_as_real_per_cm": ["31i"]}, {"point": "intermediate 1", "what": "an adduct", "molecules": "Si₂H₁₁PN₃O₄F + 6 H₂O", "free_energy_at_25_C_kJ_per_mol": {"ωB97M-V": -34.0, "PBE0-D3(BJ)": -31.9, "r²SCAN-D4": -38.9, "LC-ωPBE-D3(BJ)": -36.0, "ωB97M-V in C-PCM": -17.9}, "energy_without_thermal_terms_by_ωB97M-V_kJ_per_mol": -124.1, "centre": "Si2", "centre's_charge": 1.8, "centre's_neighbours": [{"atoms": "Si2–N5", "group": "NH(Si), which leaves", "length_ang": 1.721, "bond_order": 0.79, "charge": -1.18, "hydrogen_bonds_accepted": 0}, {"atoms": "Si2–N1", "group": "NH₃", "length_ang": 1.988, "bond_order": 0.43, "charge": -0.76, "hydrogen_bonds_accepted": 0, "angle_from_the_leaving_atom": 91}, {"atoms": "Si2–N3", "group": "NH₂", "length_ang": 1.729, "bond_order": 0.79, "charge": -1.01, "hydrogen_bonds_accepted": 1, "angle_from_the_leaving_atom": 131}, {"atoms": "Si2–F4", "group": "F", "length_ang": 1.725, "bond_order": 0.47, "charge": -0.6, "hydrogen_bonds_accepted": 1, "angle_from_the_leaving_atom": 91}, {"atoms": "Si2–O11", "group": "O(P)", "length_ang": 1.694, "bond_order": 0.59, "charge": -0.97, "hydrogen_bonds_accepted": 0, "angle_from_the_leaving_atom": 118}]}, {"point": "saddle 2", "what": "Between the two ends of its descents, H40 moves from O13 to N3.", "unstable_mode_per_cm": "292i", "that_mode_mostly_changes": ["N3–H40", "O13–H40"], "free_energy_at_25_C_kJ_per_mol": {"ωB97M-V": -23.5, "PBE0-D3(BJ)": -27.6, "r²SCAN-D4": -37.6, "LC-ωPBE-D3(BJ)": -29.4, "ωB97M-V in C-PCM": -5.4}, "energy_without_thermal_terms_by_ωB97M-V_kJ_per_mol": -112.5, "centre": "Si2", "centre's_charge": 1.81, "centre's_neighbours": [{"atoms": "Si2–N5", "group": "NH(Si), which leaves", "length_ang": 1.717, "bond_order": 0.81, "charge": -1.17, "hydrogen_bonds_accepted": 0}, {"atoms": "Si2–N1", "group": "NH₃", "length_ang": 1.972, "bond_order": 0.44, "charge": -0.77, "hydrogen_bonds_accepted": 0, "angle_from_the_leaving_atom": 91}, {"atoms": "Si2–N3", "group": "NH₂", "length_ang": 1.776, "bond_order": 0.68, "charge": -0.94, "hydrogen_bonds_accepted": 1, "angle_from_the_leaving_atom": 127}, {"atoms": "Si2–F4", "group": "F", "length_ang": 1.728, "bond_order": 0.47, "charge": -0.61, "hydrogen_bonds_accepted": 1, "angle_from_the_leaving_atom": 90}, {"atoms": "Si2–O10", "group": "O(P)", "length_ang": 1.664, "bond_order": 0.64, "charge": -0.98, "hydrogen_bonds_accepted": 0, "angle_from_the_leaving_atom": 123}], "other_changing_bonds": [{"atoms": "N3–H40", "length_ang": 1.449, "bond_order": 0.3}, {"atoms": "O13–H40", "length_ang": 1.115, "bond_order": 0.54}]}, {"point": "intermediate 2", "what": "an adduct", "molecules": "Si₂H₁₁PN₃O₄F + 6 H₂O", "free_energy_at_25_C_kJ_per_mol": {"ωB97M-V": -59.1, "PBE0-D3(BJ)": -56.5, "r²SCAN-D4": -60.6, "LC-ωPBE-D3(BJ)": -62.4, "ωB97M-V in C-PCM": -39.9}, "energy_without_thermal_terms_by_ωB97M-V_kJ_per_mol": -152.3, "centre": "Si2", "centre's_charge": 1.85, "centre's_neighbours": [{"atoms": "Si2–N5", "group": "NH(Si), which leaves", "length_ang": 1.711, "bond_order": 0.82, "charge": -1.19, "hydrogen_bonds_accepted": 0}, {"atoms": "Si2–N1", "group": "NH₃", "length_ang": 1.944, "bond_order": 0.47, "charge": -0.77, "hydrogen_bonds_accepted": 0, "angle_from_the_leaving_atom": 94}, {"atoms": "Si2–N3", "group": "NH₃", "length_ang": 1.914, "bond_order": 0.49, "charge": -0.77, "hydrogen_bonds_accepted": 0, "angle_from_the_leaving_atom": 94}, {"atoms": "Si2–F4", "group": "F", "length_ang": 1.642, "bond_order": 0.58, "charge": -0.6, "hydrogen_bonds_accepted": 0, "angle_from_the_leaving_atom": 122}, {"atoms": "Si2–O9", "group": "O(P)", "length_ang": 1.657, "bond_order": 0.66, "charge": -0.99, "hydrogen_bonds_accepted": 0, "angle_from_the_leaving_atom": 119}]}, {"point": "saddle 3", "what": "Between the two ends of its descents, Si2–O12 forms.", "unstable_mode_per_cm": "66i", "that_mode_mostly_changes": ["Si2–O12"], "free_energy_at_25_C_kJ_per_mol": {"ωB97M-V": -27.4, "PBE0-D3(BJ)": -21.5, "r²SCAN-D4": -27.1, "LC-ωPBE-D3(BJ)": -32.7, "ωB97M-V in C-PCM": -1.1}, "energy_without_thermal_terms_by_ωB97M-V_kJ_per_mol": -112.6, "centre": "Si2", "centre's_charge": 1.83, "centre's_neighbours": [{"atoms": "Si2–N5", "group": "NH(Si), which leaves", "length_ang": 1.706, "bond_order": 0.8, "charge": -1.19, "hydrogen_bonds_accepted": 0}, {"atoms": "Si2–N1", "group": "NH₃", "length_ang": 1.939, "bond_order": 0.48, "charge": -0.76, "hydrogen_bonds_accepted": 0, "angle_from_the_leaving_atom": 95}, {"atoms": "Si2–N3", "group": "NH₃", "length_ang": 1.894, "bond_order": 0.52, "charge": -0.77, "hydrogen_bonds_accepted": 0, "angle_from_the_leaving_atom": 109}, {"atoms": "Si2–F4", "group": "F", "length_ang": 1.658, "bond_order": 0.57, "charge": -0.58, "hydrogen_bonds_accepted": 1, "angle_from_the_leaving_atom": 115}, {"atoms": "Si2–O9", "group": "O(P)", "length_ang": 1.705, "bond_order": 0.61, "charge": -0.98, "hydrogen_bonds_accepted": 0, "angle_from_the_leaving_atom": 96}, {"atoms": "Si2–O12", "group": "OH₂", "length_ang": 3.003, "bond_order": 0.05, "charge": -0.81, "hydrogen_bonds_accepted": 0, "angle_from_the_leaving_atom": 166}]}, {"point": "intermediate 3", "what": "an adduct", "molecules": "Si₂H₁₃PN₃O₅F + 5 H₂O", "free_energy_at_25_C_kJ_per_mol": {"ωB97M-V": -43.9, "PBE0-D3(BJ)": -39.1, "r²SCAN-D4": -48.1, "LC-ωPBE-D3(BJ)": -50.6, "ωB97M-V in C-PCM": -21.0}, "energy_without_thermal_terms_by_ωB97M-V_kJ_per_mol": -145.1, "centre": "Si2", "centre's_charge": 1.78, "centre's_neighbours": [{"atoms": "Si2–N5", "group": "NH(Si), which leaves", "length_ang": 1.764, "bond_order": 0.7, "charge": -1.18, "hydrogen_bonds_accepted": 0}, {"atoms": "Si2–N1", "group": "NH₃", "length_ang": 1.963, "bond_order": 0.46, "charge": -0.76, "hydrogen_bonds_accepted": 0, "angle_from_the_leaving_atom": 90}, {"atoms": "Si2–N3", "group": "NH₃", "length_ang": 1.966, "bond_order": 0.47, "charge": -0.76, "hydrogen_bonds_accepted": 0, "angle_from_the_leaving_atom": 175}, {"atoms": "Si2–F4", "group": "F", "length_ang": 1.713, "bond_order": 0.48, "charge": -0.61, "hydrogen_bonds_accepted": 1, "angle_from_the_leaving_atom": 98}, {"atoms": "Si2–O9", "group": "O(P)", "length_ang": 1.735, "bond_order": 0.57, "charge": -0.98, "hydrogen_bonds_accepted": 0, "angle_from_the_leaving_atom": 92}, {"atoms": "Si2–O12", "group": "OH₂", "length_ang": 1.883, "bond_order": 0.42, "charge": -0.71, "hydrogen_bonds_accepted": 0, "angle_from_the_leaving_atom": 92}]}, {"point": "saddle 4", "what": "Between the two ends of its descents, H33 moves from O7 to N5.", "unstable_mode_per_cm": "827i", "that_mode_mostly_changes": ["N5–H33", "O7–H33"], "free_energy_at_25_C_kJ_per_mol": {"ωB97M-V": -41.6, "PBE0-D3(BJ)": -46.4, "r²SCAN-D4": -57.0, "LC-ωPBE-D3(BJ)": -54.9, "ωB97M-V in C-PCM": -22.7}, "energy_without_thermal_terms_by_ωB97M-V_kJ_per_mol": -133.4, "centre": "Si2", "centre's_charge": 1.79, "centre's_neighbours": [{"atoms": "Si2–N5", "group": "NH(Si), which leaves", "length_ang": 1.853, "bond_order": 0.59, "charge": -1.08, "hydrogen_bonds_accepted": 1}, {"atoms": "Si2–N1", "group": "NH₃", "length_ang": 1.934, "bond_order": 0.49, "charge": -0.76, "hydrogen_bonds_accepted": 0, "angle_from_the_leaving_atom": 177}, {"atoms": "Si2–N3", "group": "NH₃", "length_ang": 1.955, "bond_order": 0.47, "charge": -0.76, "hydrogen_bonds_accepted": 0, "angle_from_the_leaving_atom": 92}, {"atoms": "Si2–F4", "group": "F", "length_ang": 1.682, "bond_order": 0.52, "charge": -0.62, "hydrogen_bonds_accepted": 0, "angle_from_the_leaving_atom": 93}, {"atoms": "Si2–O9", "group": "O(P)", "length_ang": 1.739, "bond_order": 0.57, "charge": -1.0, "hydrogen_bonds_accepted": 0, "angle_from_the_leaving_atom": 93}, {"atoms": "Si2–O12", "group": "OH₂", "length_ang": 1.856, "bond_order": 0.45, "charge": -0.73, "hydrogen_bonds_accepted": 0, "angle_from_the_leaving_atom": 92}], "other_changing_bonds": [{"atoms": "N5–H33", "length_ang": 1.383, "bond_order": 0.35}, {"atoms": "O7–H33", "length_ang": 1.155, "bond_order": 0.49}]}, {"point": "intermediate 4", "what": "an adduct", "molecules": "Si₂H₁₃PN₃O₅F + 5 H₂O", "free_energy_at_25_C_kJ_per_mol": {"ωB97M-V": -56.3, "PBE0-D3(BJ)": -59.1, "r²SCAN-D4": -68.8, "LC-ωPBE-D3(BJ)": -70.0, "ωB97M-V in C-PCM": -31.0}, "energy_without_thermal_terms_by_ωB97M-V_kJ_per_mol": -159.8, "centre": "Si2", "centre's_charge": 1.8, "centre's_neighbours": [{"atoms": "Si2–N5", "group": "NH₂(Si), which leaves", "length_ang": 1.94, "bond_order": 0.49, "charge": -0.93, "hydrogen_bonds_accepted": 0}, {"atoms": "Si2–N1", "group": "NH₃", "length_ang": 1.913, "bond_order": 0.5, "charge": -0.76, "hydrogen_bonds_accepted": 0, "angle_from_the_leaving_atom": 178}, {"atoms": "Si2–N3", "group": "NH₃", "length_ang": 1.952, "bond_order": 0.47, "charge": -0.76, "hydrogen_bonds_accepted": 0, "angle_from_the_leaving_atom": 90}, {"atoms": "Si2–F4", "group": "F", "length_ang": 1.68, "bond_order": 0.52, "charge": -0.62, "hydrogen_bonds_accepted": 0, "angle_from_the_leaving_atom": 91}, {"atoms": "Si2–O9", "group": "O(P)", "length_ang": 1.709, "bond_order": 0.61, "charge": -1.01, "hydrogen_bonds_accepted": 0, "angle_from_the_leaving_atom": 90}, {"atoms": "Si2–O12", "group": "OH₂", "length_ang": 1.82, "bond_order": 0.48, "charge": -0.74, "hydrogen_bonds_accepted": 0, "angle_from_the_leaving_atom": 91}]}, {"point": "saddle 5", "what": "Between the two ends of its descents, H38 moves from O12 to O10.", "unstable_mode_per_cm": "546i", "that_mode_mostly_changes": ["O10–H38", "O12–H38"], "free_energy_at_25_C_kJ_per_mol": {"ωB97M-V": -61.1, "PBE0-D3(BJ)": -64.4, "r²SCAN-D4": -74.5, "LC-ωPBE-D3(BJ)": -75.5, "ωB97M-V in C-PCM": -35.3}, "energy_without_thermal_terms_by_ωB97M-V_kJ_per_mol": -159.9, "note": "By ωB97M-V, with the thermal terms, it lies under a neighbouring minimum, and so is no barrier from that side.", "centre": "Si2", "centre's_charge": 1.8, "centre's_neighbours": [{"atoms": "Si2–N5", "group": "NH₂(Si), which leaves", "length_ang": 1.945, "bond_order": 0.48, "charge": -0.93, "hydrogen_bonds_accepted": 0}, {"atoms": "Si2–N1", "group": "NH₃", "length_ang": 1.915, "bond_order": 0.5, "charge": -0.76, "hydrogen_bonds_accepted": 0, "angle_from_the_leaving_atom": 179}, {"atoms": "Si2–N3", "group": "NH₃", "length_ang": 1.954, "bond_order": 0.47, "charge": -0.76, "hydrogen_bonds_accepted": 0, "angle_from_the_leaving_atom": 90}, {"atoms": "Si2–F4", "group": "F", "length_ang": 1.685, "bond_order": 0.51, "charge": -0.62, "hydrogen_bonds_accepted": 0, "angle_from_the_leaving_atom": 90}, {"atoms": "Si2–O9", "group": "O(P)", "length_ang": 1.721, "bond_order": 0.6, "charge": -1.01, "hydrogen_bonds_accepted": 0, "angle_from_the_leaving_atom": 90}, {"atoms": "Si2–O12", "group": "OH₂", "length_ang": 1.789, "bond_order": 0.52, "charge": -0.78, "hydrogen_bonds_accepted": 0, "angle_from_the_leaving_atom": 92}], "other_changing_bonds": [{"atoms": "O10–H38", "length_ang": 1.296, "bond_order": 0.34}, {"atoms": "O12–H38", "length_ang": 1.142, "bond_order": 0.48}]}, {"point": "intermediate 5", "what": "an adduct", "molecules": "Si₂H₁₃PN₃O₅F + 5 H₂O", "free_energy_at_25_C_kJ_per_mol": {"ωB97M-V": -94.6, "PBE0-D3(BJ)": -91.5, "r²SCAN-D4": -96.6, "LC-ωPBE-D3(BJ)": -104.3, "ωB97M-V in C-PCM": -81.8}, "energy_without_thermal_terms_by_ωB97M-V_kJ_per_mol": -197.1, "centre": "Si2", "centre's_charge": 1.81, "centre's_neighbours": [{"atoms": "Si2–N5", "group": "NH₂(Si), which leaves", "length_ang": 1.941, "bond_order": 0.47, "charge": -0.93, "hydrogen_bonds_accepted": 0}, {"atoms": "Si2–N1", "group": "NH₃", "length_ang": 1.932, "bond_order": 0.48, "charge": -0.76, "hydrogen_bonds_accepted": 0, "angle_from_the_leaving_atom": 176}, {"atoms": "Si2–N3", "group": "NH₃", "length_ang": 1.942, "bond_order": 0.48, "charge": -0.76, "hydrogen_bonds_accepted": 0, "angle_from_the_leaving_atom": 89}, {"atoms": "Si2–F4", "group": "F", "length_ang": 1.703, "bond_order": 0.5, "charge": -0.65, "hydrogen_bonds_accepted": 0, "angle_from_the_leaving_atom": 89}, {"atoms": "Si2–O10", "group": "O(P)", "length_ang": 1.729, "bond_order": 0.55, "charge": -1.0, "hydrogen_bonds_accepted": 0, "angle_from_the_leaving_atom": 88}, {"atoms": "Si2–O17", "group": "OH", "length_ang": 1.735, "bond_order": 0.58, "charge": -0.87, "hydrogen_bonds_accepted": 1, "angle_from_the_leaving_atom": 91}]}, {"point": "saddle 6", "what": "Between the two ends of its descents, Si2–N5 breaks.", "unstable_mode_per_cm": "48i", "that_mode_mostly_changes": ["Si2–N5"], "free_energy_at_25_C_kJ_per_mol": {"ωB97M-V": -63.8, "PBE0-D3(BJ)": -58.8, "r²SCAN-D4": -66.9, "LC-ωPBE-D3(BJ)": -64.9, "ωB97M-V in C-PCM": -52.2}, "energy_without_thermal_terms_by_ωB97M-V_kJ_per_mol": -154.4, "centre": "Si2", "centre's_charge": 1.9, "centre's_neighbours": [{"atoms": "Si2–N5", "group": "NH₂(Si), which leaves", "length_ang": 3.01, "bond_order": 0.07, "charge": -1.02, "hydrogen_bonds_accepted": 0}, {"atoms": "Si2–N1", "group": "NH₃", "length_ang": 1.917, "bond_order": 0.49, "charge": -0.77, "hydrogen_bonds_accepted": 0, "angle_from_the_leaving_atom": 86}, {"atoms": "Si2–N3", "group": "NH₃", "length_ang": 1.903, "bond_order": 0.49, "charge": -0.76, "hydrogen_bonds_accepted": 0, "angle_from_the_leaving_atom": 79}, {"atoms": "Si2–F4", "group": "F", "length_ang": 1.649, "bond_order": 0.57, "charge": -0.61, "hydrogen_bonds_accepted": 0, "angle_from_the_leaving_atom": 71}, {"atoms": "Si2–O9", "group": "O(P)", "length_ang": 1.673, "bond_order": 0.63, "charge": -0.99, "hydrogen_bonds_accepted": 0, "angle_from_the_leaving_atom": 74}, {"atoms": "Si2–O12", "group": "OH", "length_ang": 1.642, "bond_order": 0.74, "charge": -0.95, "hydrogen_bonds_accepted": 0, "angle_from_the_leaving_atom": 174}]}, {"point": "the products' complex", "molecules": "SiH₈PN₂O₅F + SiH₅N + 5 H₂O", "free_energy_at_25_C_kJ_per_mol": {"ωB97M-V": -84.6, "PBE0-D3(BJ)": -83.1, "r²SCAN-D4": -91.3, "LC-ωPBE-D3(BJ)": -89.4, "ωB97M-V in C-PCM": -64.6}, "energy_without_thermal_terms_by_ωB97M-V_kJ_per_mol": -171.3, "centre": "Si2", "centre's_charge": 1.91, "centre's_neighbours": [{"atoms": "Si2–N5", "group": "NH₂(Si), which leaves", "length_ang": 4.04, "bond_order": 0, "charge": -1.01, "hydrogen_bonds_accepted": 1}, {"atoms": "Si2–N1", "group": "NH₃", "length_ang": 1.937, "bond_order": 0.48, "charge": -0.76, "hydrogen_bonds_accepted": 0}, {"atoms": "Si2–N3", "group": "NH₃", "length_ang": 1.903, "bond_order": 0.5, "charge": -0.77, "hydrogen_bonds_accepted": 0}, {"atoms": "Si2–F4", "group": "F", "length_ang": 1.638, "bond_order": 0.59, "charge": -0.6, "hydrogen_bonds_accepted": 0}, {"atoms": "Si2–O9", "group": "O(P)", "length_ang": 1.652, "bond_order": 0.68, "charge": -0.99, "hydrogen_bonds_accepted": 0}, {"atoms": "Si2–O12", "group": "OH", "length_ang": 1.639, "bond_order": 0.76, "charge": -0.9, "hydrogen_bonds_accepted": 1}]}], "another_path": {"mechanism": "associative: the centre takes a new group, and the bond breaks afterwards", "points": ["the reactants' complex", {"point": "saddle 7", "what": "Between the two ends of its descents, Si2–O12 forms.", "unstable_mode_per_cm": "95i", "that_mode_mostly_changes": ["Si2–O12"], "free_energy_at_25_C_kJ_per_mol": {"ωB97M-V": 25.1, "PBE0-D3(BJ)": 26.9, "r²SCAN-D4": 24.3, "LC-ωPBE-D3(BJ)": 27.1, "ωB97M-V in C-PCM": 48.5}, "energy_without_thermal_terms_by_ωB97M-V_kJ_per_mol": -61.1, "centre": "Si2", "centre's_charge": 1.85, "centre's_neighbours": [{"atoms": "Si2–N5", "group": "NH(Si), which leaves", "length_ang": 1.697, "bond_order": 0.83, "charge": -1.18, "hydrogen_bonds_accepted": 0}, {"atoms": "Si2–N1", "group": "NH₂", "length_ang": 1.706, "bond_order": 0.83, "charge": -1.01, "hydrogen_bonds_accepted": 1, "angle_from_the_leaving_atom": 129}, {"atoms": "Si2–N3", "group": "NH₃", "length_ang": 1.813, "bond_order": 0.58, "charge": -0.8, "hydrogen_bonds_accepted": 0, "angle_from_the_leaving_atom": 114}, {"atoms": "Si2–F4", "group": "F", "length_ang": 1.643, "bond_order": 0.57, "charge": -0.6, "hydrogen_bonds_accepted": 0, "angle_from_the_leaving_atom": 99}, {"atoms": "Si2–O12", "group": "OH₂", "length_ang": 2.4, "bond_order": 0.17, "charge": -0.71, "hydrogen_bonds_accepted": 1, "angle_from_the_leaving_atom": 83}]}, {"point": "intermediate 6", "what": "an adduct", "molecules": "Si₂H₁₁N₃OF⁺ + H₂PO₄⁻ + 5 H₂O", "free_energy_at_25_C_kJ_per_mol": {"ωB97M-V": -5.8, "PBE0-D3(BJ)": -7.8, "r²SCAN-D4": -12.2, "LC-ωPBE-D3(BJ)": -10.2, "ωB97M-V in C-PCM": 7.6}, "energy_without_thermal_terms_by_ωB97M-V_kJ_per_mol": -90.4, "centre": "Si2", "centre's_charge": 1.81, "centre's_neighbours": [{"atoms": "Si2–N5", "group": "NH(Si), which leaves", "length_ang": 1.715, "bond_order": 0.81, "charge": -1.18, "hydrogen_bonds_accepted": 0}, {"atoms": "Si2–N1", "group": "NH₂", "length_ang": 1.726, "bond_order": 0.8, "charge": -1.0, "hydrogen_bonds_accepted": 1, "angle_from_the_leaving_atom": 132}, {"atoms": "Si2–N3", "group": "NH₃", "length_ang": 1.864, "bond_order": 0.53, "charge": -0.79, "hydrogen_bonds_accepted": 0, "angle_from_the_leaving_atom": 115}, {"atoms": "Si2–F4", "group": "F", "length_ang": 1.703, "bond_order": 0.49, "charge": -0.63, "hydrogen_bonds_accepted": 0, "angle_from_the_leaving_atom": 92}, {"atoms": "Si2–O12", "group": "OH₂", "length_ang": 1.886, "bond_order": 0.42, "charge": -0.73, "hydrogen_bonds_accepted": 0, "angle_from_the_leaving_atom": 89}]}, {"point": "saddle 8", "what": "Between the two ends of its descents, H29 moves from O12 to O14 and H40 moves from O14 to O7.", "unstable_mode_per_cm": "303i", "that_mode_mostly_changes": ["O7–H40", "O14–H40", "O12–H29"], "free_energy_at_25_C_kJ_per_mol": {"ωB97M-V": 12.5, "PBE0-D3(BJ)": 4.8, "r²SCAN-D4": -2.5, "LC-ωPBE-D3(BJ)": 4.6, "ωB97M-V in C-PCM": 30.9}, "energy_without_thermal_terms_by_ωB97M-V_kJ_per_mol": -66.2, "centre": "Si2", "centre's_charge": 1.81, "centre's_neighbours": [{"atoms": "Si2–N5", "group": "NH(Si), which leaves", "length_ang": 1.727, "bond_order": 0.79, "charge": -1.17, "hydrogen_bonds_accepted": 0}, {"atoms": "Si2–N1", "group": "NH₂", "length_ang": 1.744, "bond_order": 0.77, "charge": -1.0, "hydrogen_bonds_accepted": 1, "angle_from_the_leaving_atom": 131}, {"atoms": "Si2–N3", "group": "NH₃", "length_ang": 1.884, "bond_order": 0.51, "charge": -0.78, "hydrogen_bonds_accepted": 0, "angle_from_the_leaving_atom": 116}, {"atoms": "Si2–F4", "group": "F", "length_ang": 1.73, "bond_order": 0.47, "charge": -0.66, "hydrogen_bonds_accepted": 0, "angle_from_the_leaving_atom": 91}, {"atoms": "Si2–O12", "group": "OH", "length_ang": 1.776, "bond_order": 0.52, "charge": -0.86, "hydrogen_bonds_accepted": 1, "angle_from_the_leaving_atom": 90}], "other_changing_bonds": [{"atoms": "O7–H40", "length_ang": 1.318, "bond_order": 0.33}, {"atoms": "O12–H29", "length_ang": 1.404, "bond_order": 0.26}, {"atoms": "O14–H29", "length_ang": 1.078, "bond_order": 0.57}, {"atoms": "O14–H40", "length_ang": 1.121, "bond_order": 0.51}]}, {"point": "intermediate 7", "what": "an adduct", "molecules": "Si₂H₁₀N₃OF + H₃PO₄ + 5 H₂O", "free_energy_at_25_C_kJ_per_mol": {"ωB97M-V": 0.6, "PBE0-D3(BJ)": -2.9, "r²SCAN-D4": -8.5, "LC-ωPBE-D3(BJ)": -3.5, "ωB97M-V in C-PCM": 11.1}, "energy_without_thermal_terms_by_ωB97M-V_kJ_per_mol": -84.4, "centre": "Si2", "centre's_charge": 1.81, "centre's_neighbours": [{"atoms": "Si2–N5", "group": "NH(Si), which leaves", "length_ang": 1.73, "bond_order": 0.78, "charge": -1.17, "hydrogen_bonds_accepted": 0}, {"atoms": "Si2–N1", "group": "NH₂", "length_ang": 1.75, "bond_order": 0.75, "charge": -0.99, "hydrogen_bonds_accepted": 1, "angle_from_the_leaving_atom": 131}, {"atoms": "Si2–N3", "group": "NH₃", "length_ang": 1.889, "bond_order": 0.5, "charge": -0.77, "hydrogen_bonds_accepted": 0, "angle_from_the_leaving_atom": 116}, {"atoms": "Si2–F4", "group": "F", "length_ang": 1.741, "bond_order": 0.47, "charge": -0.67, "hydrogen_bonds_accepted": 0, "angle_from_the_leaving_atom": 90}, {"atoms": "Si2–O12", "group": "OH", "length_ang": 1.749, "bond_order": 0.56, "charge": -0.9, "hydrogen_bonds_accepted": 1, "angle_from_the_leaving_atom": 90}]}, {"point": "saddle 9", "what": "Between the two ends of its descents, H33 moves from O7 to N5.", "unstable_mode_per_cm": "222i", "that_mode_mostly_changes": ["N5–H33", "O7–H33"], "free_energy_at_25_C_kJ_per_mol": {"ωB97M-V": -2.1, "PBE0-D3(BJ)": -3.5, "r²SCAN-D4": -7.8, "LC-ωPBE-D3(BJ)": -8.0, "ωB97M-V in C-PCM": 10.0}, "energy_without_thermal_terms_by_ωB97M-V_kJ_per_mol": -74.4, "note": "By ωB97M-V, with the thermal terms, it lies under a neighbouring minimum, and so is no barrier from that side.", "centre": "Si2", "centre's_charge": 1.8, "centre's_neighbours": [{"atoms": "Si2–N5", "group": "NH(Si), which leaves", "length_ang": 1.794, "bond_order": 0.63, "charge": -1.11, "hydrogen_bonds_accepted": 1}, {"atoms": "Si2–N1", "group": "NH₂", "length_ang": 1.702, "bond_order": 0.86, "charge": -1.03, "hydrogen_bonds_accepted": 0, "angle_from_the_leaving_atom": 124}, {"atoms": "Si2–N3", "group": "NH₃", "length_ang": 1.97, "bond_order": 0.45, "charge": -0.78, "hydrogen_bonds_accepted": 0, "angle_from_the_leaving_atom": 90}, {"atoms": "Si2–F4", "group": "F", "length_ang": 1.744, "bond_order": 0.45, "charge": -0.61, "hydrogen_bonds_accepted": 1, "angle_from_the_leaving_atom": 88}, {"atoms": "Si2–O17", "group": "OH", "length_ang": 1.675, "bond_order": 0.69, "charge": -0.87, "hydrogen_bonds_accepted": 1, "angle_from_the_leaving_atom": 113}], "other_changing_bonds": [{"atoms": "N5–H33", "length_ang": 1.467, "bond_order": 0.28}, {"atoms": "O7–H33", "length_ang": 1.1, "bond_order": 0.55}]}, {"point": "intermediate 8", "what": "an adduct", "molecules": "Si₂H₁₁N₃OF⁺ + H₂PO₄⁻ + 5 H₂O", "free_energy_at_25_C_kJ_per_mol": {"ωB97M-V": -29.9, "PBE0-D3(BJ)": -30.3, "r²SCAN-D4": -35.9, "LC-ωPBE-D3(BJ)": -33.9, "ωB97M-V in C-PCM": -14.4}, "energy_without_thermal_terms_by_ωB97M-V_kJ_per_mol": -120.9, "centre": "Si2", "centre's_charge": 1.85, "centre's_neighbours": [{"atoms": "Si2–N5", "group": "NH₂(Si), which leaves", "length_ang": 1.973, "bond_order": 0.44, "charge": -0.93, "hydrogen_bonds_accepted": 0}, {"atoms": "Si2–N1", "group": "NH₂", "length_ang": 1.733, "bond_order": 0.77, "charge": -1.01, "hydrogen_bonds_accepted": 1, "angle_from_the_leaving_atom": 92}, {"atoms": "Si2–N3", "group": "NH₃", "length_ang": 1.929, "bond_order": 0.48, "charge": -0.77, "hydrogen_bonds_accepted": 0, "angle_from_the_leaving_atom": 176}, {"atoms": "Si2–F4", "group": "F", "length_ang": 1.639, "bond_order": 0.59, "charge": -0.6, "hydrogen_bonds_accepted": 0, "angle_from_the_leaving_atom": 88}, {"atoms": "Si2–O17", "group": "OH", "length_ang": 1.637, "bond_order": 0.77, "charge": -0.93, "hydrogen_bonds_accepted": 0, "angle_from_the_leaving_atom": 87}]}, {"point": "saddle 10", "what": "Between the two ends of its descents, H18 moves from O10 to N1.", "unstable_mode_per_cm": "852i", "that_mode_mostly_changes": ["N1–H18", "O10–H18"], "free_energy_at_25_C_kJ_per_mol": {"ωB97M-V": 0.4, "PBE0-D3(BJ)": -6.9, "r²SCAN-D4": -14.8, "LC-ωPBE-D3(BJ)": -5.9, "ωB97M-V in C-PCM": 18.1}, "energy_without_thermal_terms_by_ωB97M-V_kJ_per_mol": -81.1, "centre": "Si2", "centre's_charge": 1.86, "centre's_neighbours": [{"atoms": "Si2–N5", "group": "NH₂(Si), which leaves", "length_ang": 1.988, "bond_order": 0.45, "charge": -0.93, "hydrogen_bonds_accepted": 0}, {"atoms": "Si2–N1", "group": "NH₂", "length_ang": 1.776, "bond_order": 0.66, "charge": -0.93, "hydrogen_bonds_accepted": 1, "angle_from_the_leaving_atom": 90}, {"atoms": "Si2–N3", "group": "NH₃", "length_ang": 1.914, "bond_order": 0.49, "charge": -0.77, "hydrogen_bonds_accepted": 0, "angle_from_the_leaving_atom": 173}, {"atoms": "Si2–F4", "group": "F", "length_ang": 1.638, "bond_order": 0.59, "charge": -0.59, "hydrogen_bonds_accepted": 0, "angle_from_the_leaving_atom": 86}, {"atoms": "Si2–O17", "group": "OH", "length_ang": 1.625, "bond_order": 0.82, "charge": -0.92, "hydrogen_bonds_accepted": 0, "angle_from_the_leaving_atom": 93}], "other_changing_bonds": [{"atoms": "N1–H18", "length_ang": 1.332, "bond_order": 0.38}, {"atoms": "O10–H18", "length_ang": 1.175, "bond_order": 0.46}]}, {"point": "intermediate 9", "what": "an adduct", "molecules": "Si₂H₁₂N₃OF²⁺ + HPO₄²⁻ + 5 H₂O", "free_energy_at_25_C_kJ_per_mol": {"ωB97M-V": -7.5, "PBE0-D3(BJ)": -12.0, "r²SCAN-D4": -20.0, "LC-ωPBE-D3(BJ)": -15.3, "ωB97M-V in C-PCM": 16.5}, "energy_without_thermal_terms_by_ωB97M-V_kJ_per_mol": -100.7, "centre": "Si2", "centre's_charge": 1.87, "centre's_neighbours": [{"atoms": "Si2–N5", "group": "NH₂(Si), which leaves", "length_ang": 1.939, "bond_order": 0.48, "charge": -0.94, "hydrogen_bonds_accepted": 0}, {"atoms": "Si2–N1", "group": "NH₃", "length_ang": 1.911, "bond_order": 0.51, "charge": -0.77, "hydrogen_bonds_accepted": 0, "angle_from_the_leaving_atom": 176}, {"atoms": "Si2–N3", "group": "NH₃", "length_ang": 1.84, "bond_order": 0.57, "charge": -0.8, "hydrogen_bonds_accepted": 0, "angle_from_the_leaving_atom": 89}, {"atoms": "Si2–F4", "group": "F", "length_ang": 1.628, "bond_order": 0.61, "charge": -0.58, "hydrogen_bonds_accepted": 0, "angle_from_the_leaving_atom": 88}, {"atoms": "Si2–O17", "group": "OH", "length_ang": 1.611, "bond_order": 0.84, "charge": -0.93, "hydrogen_bonds_accepted": 0, "angle_from_the_leaving_atom": 89}]}, {"point": "saddle 11", "what": "Between the two ends of its descents, H33 moves from N5 to O10.", "unstable_mode_per_cm": "744i", "that_mode_mostly_changes": ["O10–H33", "N5–H33"], "free_energy_at_25_C_kJ_per_mol": {"ωB97M-V": -9.9, "PBE0-D3(BJ)": -15.7, "r²SCAN-D4": -23.8, "LC-ωPBE-D3(BJ)": -18.0, "ωB97M-V in C-PCM": 6.4}, "energy_without_thermal_terms_by_ωB97M-V_kJ_per_mol": -89.5, "note": "By ωB97M-V, with the thermal terms, it lies under a neighbouring minimum, and so is no barrier from that side.", "centre": "Si2", "centre's_charge": 1.86, "centre's_neighbours": [{"atoms": "Si2–N5", "group": "NH₂(Si), which leaves", "length_ang": 1.798, "bond_order": 0.62, "charge": -1.06, "hydrogen_bonds_accepted": 0}, {"atoms": "Si2–N1", "group": "NH₃", "length_ang": 1.915, "bond_order": 0.5, "charge": -0.77, "hydrogen_bonds_accepted": 0, "angle_from_the_leaving_atom": 91}, {"atoms": "Si2–N3", "group": "NH₃", "length_ang": 1.949, "bond_order": 0.47, "charge": -0.77, "hydrogen_bonds_accepted": 0, "angle_from_the_leaving_atom": 91}, {"atoms": "Si2–F4", "group": "F", "length_ang": 1.633, "bond_order": 0.6, "charge": -0.59, "hydrogen_bonds_accepted": 0, "angle_from_the_leaving_atom": 115}, {"atoms": "Si2–O17", "group": "OH", "length_ang": 1.621, "bond_order": 0.82, "charge": -0.91, "hydrogen_bonds_accepted": 0, "angle_from_the_leaving_atom": 121}], "other_changing_bonds": [{"atoms": "N5–H33", "length_ang": 1.232, "bond_order": 0.47}, {"atoms": "O10–H33", "length_ang": 1.27, "bond_order": 0.36}]}, {"point": "intermediate 10", "what": "an adduct", "molecules": "Si₂H₁₁N₃OF⁺ + H₂PO₄⁻ + 5 H₂O", "free_energy_at_25_C_kJ_per_mol": {"ωB97M-V": -52.7, "PBE0-D3(BJ)": -52.1, "r²SCAN-D4": -59.1, "LC-ωPBE-D3(BJ)": -54.6, "ωB97M-V in C-PCM": -36.6}, "energy_without_thermal_terms_by_ωB97M-V_kJ_per_mol": -147.5, "centre": "Si2", "centre's_charge": 1.84, "centre's_neighbours": [{"atoms": "Si2–N5", "group": "NH(Si), which leaves", "length_ang": 1.718, "bond_order": 0.8, "charge": -1.19, "hydrogen_bonds_accepted": 0}, {"atoms": "Si2–N1", "group": "NH₃", "length_ang": 1.958, "bond_order": 0.47, "charge": -0.77, "hydrogen_bonds_accepted": 0, "angle_from_the_leaving_atom": 91}, {"atoms": "Si2–N3", "group": "NH₃", "length_ang": 1.935, "bond_order": 0.47, "charge": -0.76, "hydrogen_bonds_accepted": 0, "angle_from_the_leaving_atom": 94}, {"atoms": "Si2–F4", "group": "F", "length_ang": 1.646, "bond_order": 0.58, "charge": -0.6, "hydrogen_bonds_accepted": 0, "angle_from_the_leaving_atom": 120}, {"atoms": "Si2–O12", "group": "OH", "length_ang": 1.651, "bond_order": 0.73, "charge": -0.91, "hydrogen_bonds_accepted": 1, "angle_from_the_leaving_atom": 124}]}, {"point": "saddle 12", "what": "Between the two ends of its descents, Si2–O11 forms.", "unstable_mode_per_cm": "75i", "that_mode_mostly_changes": ["Si2–O11"], "free_energy_at_25_C_kJ_per_mol": {"ωB97M-V": -35.4, "PBE0-D3(BJ)": -25.2, "r²SCAN-D4": -37.1, "LC-ωPBE-D3(BJ)": -37.5, "ωB97M-V in C-PCM": -13.9}, "energy_without_thermal_terms_by_ωB97M-V_kJ_per_mol": -130.3, "centre": "Si2", "centre's_charge": 1.81, "centre's_neighbours": [{"atoms": "Si2–N5", "group": "NH(Si), which leaves", "length_ang": 1.74, "bond_order": 0.71, "charge": -1.2, "hydrogen_bonds_accepted": 0}, {"atoms": "Si2–N1", "group": "NH₃", "length_ang": 1.925, "bond_order": 0.48, "charge": -0.74, "hydrogen_bonds_accepted": 0, "angle_from_the_leaving_atom": 98}, {"atoms": "Si2–N3", "group": "NH₃", "length_ang": 1.923, "bond_order": 0.49, "charge": -0.74, "hydrogen_bonds_accepted": 0, "angle_from_the_leaving_atom": 98}, {"atoms": "Si2–F4", "group": "F", "length_ang": 1.67, "bond_order": 0.54, "charge": -0.62, "hydrogen_bonds_accepted": 0, "angle_from_the_leaving_atom": 98}, {"atoms": "Si2–O11", "group": "O(P)", "length_ang": 2.374, "bond_order": 0.19, "charge": -0.99, "hydrogen_bonds_accepted": 2, "angle_from_the_leaving_atom": 176}, {"atoms": "Si2–O17", "group": "OH", "length_ang": 1.698, "bond_order": 0.65, "charge": -0.9, "hydrogen_bonds_accepted": 1, "angle_from_the_leaving_atom": 100}]}, {"point": "intermediate 11", "what": "an adduct", "molecules": "Si₂H₁₃PN₃O₅F + 5 H₂O", "free_energy_at_25_C_kJ_per_mol": {"ωB97M-V": -55.3, "PBE0-D3(BJ)": -50.6, "r²SCAN-D4": -56.9, "LC-ωPBE-D3(BJ)": -61.3, "ωB97M-V in C-PCM": -44.6}, "energy_without_thermal_terms_by_ωB97M-V_kJ_per_mol": -142.3, "centre": "Si2", "centre's_charge": 1.79, "centre's_neighbours": [{"atoms": "Si2–N5", "group": "NH(Si), which leaves", "length_ang": 1.784, "bond_order": 0.65, "charge": -1.2, "hydrogen_bonds_accepted": 0}, {"atoms": "Si2–N1", "group": "NH₃", "length_ang": 1.951, "bond_order": 0.45, "charge": -0.74, "hydrogen_bonds_accepted": 0, "angle_from_the_leaving_atom": 93}, {"atoms": "Si2–N3", "group": "NH₃", "length_ang": 1.938, "bond_order": 0.47, "charge": -0.76, "hydrogen_bonds_accepted": 0, "angle_from_the_leaving_atom": 94}, {"atoms": "Si2–F4", "group": "F", "length_ang": 1.7, "bond_order": 0.5, "charge": -0.65, "hydrogen_bonds_accepted": 0, "angle_from_the_leaving_atom": 92}, {"atoms": "Si2–O11", "group": "O(P)", "length_ang": 1.863, "bond_order": 0.46, "charge": -0.98, "hydrogen_bonds_accepted": 0, "angle_from_the_leaving_atom": 178}, {"atoms": "Si2–O17", "group": "OH", "length_ang": 1.762, "bond_order": 0.55, "charge": -0.87, "hydrogen_bonds_accepted": 1, "angle_from_the_leaving_atom": 92}]}, {"point": "saddle 13", "what": "Between the two ends of its descents, H33 moves from O10 to O16 and H38 moves from O16 to N5.", "unstable_mode_per_cm": "753i", "that_mode_mostly_changes": ["O10–H33", "O16–H33"], "free_energy_at_25_C_kJ_per_mol": {"ωB97M-V": -42.3, "PBE0-D3(BJ)": -46.4, "r²SCAN-D4": -56.6, "LC-ωPBE-D3(BJ)": -55.4, "ωB97M-V in C-PCM": -23.8}, "energy_without_thermal_terms_by_ωB97M-V_kJ_per_mol": -122.8, "centre": "Si2", "centre's_charge": 1.79, "centre's_neighbours": [{"atoms": "Si2–N5", "group": "NH(Si), which leaves", "length_ang": 1.846, "bond_order": 0.6, "charge": -1.11, "hydrogen_bonds_accepted": 1}, {"atoms": "Si2–N1", "group": "NH₃", "length_ang": 1.977, "bond_order": 0.45, "charge": -0.75, "hydrogen_bonds_accepted": 0, "angle_from_the_leaving_atom": 175}, {"atoms": "Si2–N3", "group": "NH₃", "length_ang": 1.963, "bond_order": 0.46, "charge": -0.75, "hydrogen_bonds_accepted": 0, "angle_from_the_leaving_atom": 90}, {"atoms": "Si2–F4", "group": "F", "length_ang": 1.716, "bond_order": 0.48, "charge": -0.64, "hydrogen_bonds_accepted": 0, "angle_from_the_leaving_atom": 93}, {"atoms": "Si2–O11", "group": "O(P)", "length_ang": 1.737, "bond_order": 0.53, "charge": -0.99, "hydrogen_bonds_accepted": 0, "angle_from_the_leaving_atom": 94}, {"atoms": "Si2–O12", "group": "OH", "length_ang": 1.751, "bond_order": 0.57, "charge": -0.86, "hydrogen_bonds_accepted": 2, "angle_from_the_leaving_atom": 95}], "other_changing_bonds": [{"atoms": "N5–H38", "length_ang": 1.518, "bond_order": 0.25}, {"atoms": "O10–H33", "length_ang": 1.232, "bond_order": 0.4}, {"atoms": "O16–H33", "length_ang": 1.184, "bond_order": 0.44}, {"atoms": "O16–H38", "length_ang": 1.078, "bond_order": 0.59}]}, "intermediate 5", "saddle 6", "the products' complex"]}, "net_reaction": {"about": "That bond's reaction with the neutral reagent, between separate molecules in the continuum with no explicit water, each at 1 mol/L but for water, which is pure. The form of N[Si](N)(F)OP(=O)(O)O that is used has NH₃(Si) and O(P) in place of the named form's NH₂(Si) and OH(P), since none was found that is clearly lower by ωB97M-V. Against eight measured equilibria, ωB97M-V's net reactions are 28 kJ/mol (109%) too favourable for the four in which HF replaces a borate's OH, and 6 (47%) off on average for the rest.", "smiles": "N[Si](N)(F)N[SiH3] + O=P(O)(O)O >> N[SiH3] + N[Si](N)(F)OP(=O)(O)O", "free_energy_at_25_C_kJ_per_mol": {"ωB97M-V": -40.1, "PBE0-D3(BJ)": -42.3, "r²SCAN-D4": -47.0, "LC-ωPBE-D3(BJ)": -41.7, "CCSD(T)": -40.8, "ωB97M-V in C-PCM": -34.5}, "energy_without_thermal_terms_by_ωB97M-V_kJ_per_mol": -51.4}, "other_saddles_or_held_points": {"about": "These are the structures' own B3LYP-D4 energies, with no thermal terms, above the reactants' complex. None is on the paths above.", "list": [{"between": ["intermediate 7", "intermediate 10"], "is_a_saddle": true, "energy_kJ_per_mol": 43.1, "changing_bonds_ang": ["N–H 3.80"]}]}, "starts_in_the_search": 8502, "series": ["Si–NHSiH₃, with NH₂ or F on the centre, in which what changes is the number of F groups on the centre", "Si(NH₂)₂F–NHSiH₃ with each etchant"], "structures_ang": {"the separate cluster": ["N 1.978 -0.869 -0.623", "Si 0.960 0.347 0.002", "N 0.680 -0.005 1.632", "F 1.819 1.703 -0.305", "N -0.572 0.676 -0.695", "Si -2.114 -0.007 -0.296", "H 1.685 -1.843 -0.571", "H 2.507 -0.700 -1.476", "H 1.382 -0.459 2.212", "H -0.009 0.494 2.191", "H -0.570 1.290 -1.511", "H -3.070 0.368 -1.366", "H -2.635 0.493 1.004", "H -2.042 -1.488 -0.196"], "the reactants' complex": ["N 2.458 0.330 -0.786", "Si 1.461 -0.610 -1.772", "N -0.159 0.168 -1.921", "F 2.032 -0.470 -3.270", "N 1.190 -2.198 -1.286", "Si 2.185 -3.275 -0.329", "O -1.337 0.778 0.462", "P -0.510 1.109 1.702", "O 0.750 0.125 1.729", "O 0.154 2.536 1.551", "O -1.259 1.074 3.002", "O -0.133 -2.316 2.158", "O -1.385 -1.250 4.380", "O -2.066 -1.869 0.217", "O 1.436 3.039 -0.652", "O -0.468 2.903 -2.629", "O -2.565 2.768 -0.925", "H 3.441 0.441 -1.036", "H -2.185 2.036 -0.375", "H -0.593 0.374 -0.972", "H -0.144 1.091 -2.407", "H 0.623 2.730 0.670", "H 3.246 -3.916 -1.148", "H 2.835 -2.498 0.749", "H 1.308 -4.331 0.220", "H -0.837 -0.420 -2.424", "H 2.332 0.246 0.226", "H -1.390 -0.374 3.912", "H -0.838 -2.315 1.469", "H 0.799 3.102 -1.402", "H -2.319 -1.485 4.488", "H -0.610 -2.093 2.992", "H 0.371 -2.655 -1.698", "H -3.395 2.416 -1.280", "H 1.878 2.168 -0.784", "H -2.973 -2.020 0.521", "H -0.585 3.445 -3.423", "H -1.317 2.953 -2.117", "H 0.487 -0.842 1.870", "H -1.918 -0.897 0.317"], "saddle 1": ["N -1.927 1.455 -0.597", "Si -0.434 2.496 -0.605", "N -0.025 3.089 0.904", "F -1.039 3.761 -1.419", "N 0.736 1.774 -1.587", "Si 2.331 1.155 -1.239", "O -1.302 -1.135 0.232", "P -0.115 -0.991 1.168", "O 0.893 -2.206 0.968", "O 0.595 0.331 1.049", "O -0.653 -1.222 2.642", "O 1.052 -0.650 4.553", "O 1.196 -3.098 -1.498", "O -2.382 -3.612 -0.250", "O -0.679 -1.258 -2.427", "O -2.705 0.561 -3.186", "O 2.456 0.956 2.885", "H -2.284 1.276 -1.566", "H -2.694 1.877 -0.060", "H 0.283 2.480 1.656", "H -0.305 4.019 1.204", "H 0.536 1.859 -2.588", "H 3.182 1.546 -2.394", "H 2.381 -0.321 -1.141", "H 2.877 1.771 -0.014", "H -1.752 0.499 -0.198", "H 1.019 -2.529 0.022", "H 0.007 -1.026 3.383", "H 1.658 -0.040 4.054", "H 1.599 -1.411 4.800", "H 0.859 -4.005 -1.557", "H 0.538 -2.547 -1.984", "H -2.001 -2.730 -0.027", "H -2.654 -3.984 0.602", "H -0.945 -1.218 -1.474", "H -0.053 -0.523 -2.517", "H -2.378 1.088 -3.931", "H -2.052 -0.167 -3.085", "H 1.804 0.773 2.157", "H 2.377 1.905 3.065"], "intermediate 1": ["N -0.572 0.918 2.265", "Si 0.976 0.302 1.181", "N 1.480 1.951 1.051", "F 2.295 -0.222 0.201", "N 1.347 -0.894 2.362", "Si 2.598 -2.088 2.266", "O -2.074 -1.581 0.633", "P -1.101 -1.209 -0.540", "O -1.785 -0.700 -1.770", "O -0.322 -2.547 -0.717", "O -0.131 -0.105 -0.035", "O 2.279 -0.227 -2.560", "O -3.672 0.354 1.273", "O -0.049 1.094 -3.136", "O 1.308 -2.714 -2.663", "O -0.206 3.000 -1.092", "O -2.772 1.782 -0.883", "H -1.229 0.160 2.473", "H -0.297 1.324 3.166", "H 1.225 2.629 1.767", "H 2.430 2.127 0.730", "H 0.774 -0.948 3.202", "H 3.963 -1.504 2.223", "H 2.492 -2.915 3.497", "H 2.457 -2.989 1.094", "H -0.684 0.447 -2.759", "H -2.506 0.960 -1.357", "H 0.341 -2.616 -1.508", "H 2.337 -0.154 -1.586", "H -1.114 1.634 1.772", "H -2.734 -0.849 0.900", "H -4.608 0.124 1.165", "H -0.044 1.824 -2.472", "H 1.465 0.286 -2.798", "H 1.743 -1.812 -2.682", "H 2.020 -3.344 -2.472", "H 0.367 2.642 -0.372", "H -3.466 0.979 0.534", "H -3.424 2.214 -1.455", "H -1.107 2.665 -0.896"], "saddle 2": ["N -1.820 1.151 -0.311", "Si -0.998 -0.289 0.756", "N -1.214 0.678 2.231", "F -0.247 -1.530 1.695", "N -2.106 -1.431 0.112", "Si -2.186 -3.120 0.492", "O 2.920 -0.091 0.077", "P 1.716 -0.281 -0.809", "O 1.581 -1.835 -1.117", "O 0.427 0.122 0.002", "O 1.685 0.522 -2.091", "O 2.287 -0.748 2.661", "O 1.085 1.563 2.925", "O -0.872 0.361 -3.020", "O 1.054 3.109 -1.351", "O 2.468 2.572 0.976", "O -0.231 -2.309 -2.986", "H -1.676 0.959 -1.317", "H -2.825 1.280 -0.157", "H -1.896 1.438 2.195", "H -1.433 0.111 3.053", "H -2.800 -1.114 -0.563", "H -3.311 -3.677 -0.304", "H -2.464 -3.382 1.927", "H -0.954 -3.862 0.122", "H -0.968 -2.881 -2.724", "H -1.373 2.056 -0.133", "H 1.283 2.222 -1.721", "H 1.468 -1.249 2.486", "H 2.624 -0.552 1.748", "H 1.605 0.691 2.965", "H 0.076 0.529 -2.777", "H 1.538 2.065 2.160", "H -1.017 0.818 -3.861", "H 1.493 3.748 -1.932", "H -0.617 -1.404 -3.080", "H 1.947 2.885 0.197", "H 2.801 1.692 0.684", "H 0.886 -2.062 -1.810", "H 0.068 1.244 2.600"], "intermediate 2": ["N -2.024 -1.319 0.750", "Si -1.300 -0.149 -0.623", "N -0.553 0.763 -2.131", "F -1.953 -1.211 -1.692", "N -2.166 1.224 -0.081", "Si -3.115 1.575 1.333", "O 1.335 -2.648 -0.498", "P 1.360 -1.439 0.393", "O 0.240 -0.411 -0.072", "O 0.894 -1.892 1.846", "O 2.647 -0.655 0.468", "O 1.354 2.680 -1.031", "O -1.015 -3.968 -0.022", "O 3.120 0.638 -1.935", "O 2.021 1.772 1.504", "O 1.433 -1.291 -3.087", "O 0.521 0.286 3.315", "H -1.721 -2.294 0.553", "H -1.707 -1.112 1.703", "H -1.248 1.125 -2.791", "H 0.054 1.548 -1.838", "H -2.039 2.056 -0.658", "H -4.337 0.732 1.396", "H -2.347 1.319 2.580", "H -3.495 3.003 1.267", "H 0.052 0.103 -2.649", "H -3.049 -1.354 0.767", "H 2.780 2.222 1.905", "H 1.562 2.486 -0.085", "H 0.737 -1.112 2.464", "H -1.422 -4.227 -0.862", "H 2.562 1.430 -1.785", "H -0.408 0.563 3.295", "H 1.483 3.634 -1.140", "H 2.374 0.915 1.145", "H 3.060 0.163 -1.072", "H -0.135 -3.588 -0.270", "H 1.368 -1.891 -2.316", "H 0.996 0.935 2.743", "H 2.082 -0.612 -2.790"], "saddle 3": ["N -0.410 -3.100 -0.875", "Si 0.066 -1.384 -0.107", "N -1.718 -1.326 0.527", "F 0.816 -1.127 -1.563", "N 1.060 -2.032 1.119", "Si 1.761 -1.174 2.454", "O 0.463 2.669 0.897", "P -0.418 1.670 0.206", "O 0.282 0.253 0.321", "O -0.549 1.979 -1.346", "O -1.842 1.529 0.710", "O -1.947 -0.910 -2.284", "O 3.127 0.657 -1.582", "O -3.658 1.020 -1.267", "O 1.578 2.543 -2.764", "O 3.126 2.274 0.633", "O -2.088 0.864 3.380", "H -0.859 -3.752 -0.222", "H -1.057 -2.963 -1.661", "H -2.426 -1.734 -0.092", "H -2.009 -0.346 0.707", "H 1.231 -3.037 1.122", "H 2.828 -0.228 2.048", "H 0.746 -0.414 3.225", "H 2.362 -2.199 3.344", "H -1.778 -1.824 1.424", "H 0.412 -3.581 -1.255", "H 2.235 1.885 -2.411", "H -1.359 -0.462 -2.909", "H 0.295 2.221 -1.843", "H 2.417 0.000 -1.481", "H -3.068 1.264 -0.512", "H -1.247 0.423 3.570", "H -2.590 -0.215 -2.003", "H 1.953 3.413 -2.556", "H -4.445 0.630 -0.858", "H 3.153 1.150 -0.723", "H 3.411 1.803 1.430", "H -2.005 1.135 2.435", "H 2.153 2.429 0.764"], "intermediate 3": ["N -0.550 -3.117 -0.756", "Si -0.151 -1.279 -0.193", "N -0.991 -0.711 -1.877", "F 1.287 -1.401 -1.117", "N 0.488 -1.873 1.340", "Si 1.432 -0.988 2.466", "O 0.731 2.745 0.760", "P -0.360 1.845 0.252", "O 0.178 0.368 0.237", "O -0.700 2.172 -1.281", "O -1.689 1.930 0.975", "O -1.910 -1.244 0.479", "O 3.041 0.640 -1.718", "O -3.572 0.570 -0.403", "O 1.332 2.342 -2.920", "O 3.328 2.167 0.539", "O -2.211 -0.004 2.765", "H -1.241 -3.558 -0.141", "H -0.908 -3.223 -1.710", "H -0.409 -0.984 -2.675", "H -1.071 0.316 -1.920", "H 0.416 -2.867 1.545", "H 2.649 -0.363 1.883", "H 0.695 0.101 3.164", "H 1.885 -1.948 3.512", "H -1.928 -1.086 -2.056", "H 0.299 -3.691 -0.710", "H 2.012 1.730 -2.522", "H -2.608 -0.653 0.049", "H 0.102 2.283 -1.886", "H 2.444 -0.089 -1.459", "H -3.012 1.219 0.100", "H -1.506 -0.055 3.428", "H -1.943 -0.962 1.446", "H 1.750 3.216 -2.936", "H -4.422 0.541 0.061", "H 3.205 1.144 -0.882", "H 3.547 1.588 1.284", "H -1.999 0.804 2.224", "H 2.359 2.374 0.652"], "saddle 4": ["N -1.768 0.090 -2.044", "Si -0.145 -0.659 -1.306", "N -0.895 -2.425 -1.678", "F 0.533 -0.678 -2.844", "N 1.365 -1.382 -0.512", "Si 2.781 -1.785 -1.479", "O 1.876 0.619 0.941", "P 0.791 1.623 0.389", "O 0.380 0.971 -0.998", "O -0.467 1.555 1.272", "O 1.334 3.003 0.169", "O -1.088 -0.747 0.291", "O -0.618 1.197 3.933", "O 1.250 -0.759 3.316", "O -2.455 2.521 -0.477", "O -0.524 4.426 -1.294", "O -0.330 -2.488 1.997", "H -2.590 -0.521 -2.025", "H -0.262 4.362 -2.224", "H -1.762 -2.621 -1.165", "H -0.251 -3.188 -1.447", "H 1.156 -2.140 0.145", "H 3.797 -2.347 -0.554", "H 2.495 -2.794 -2.527", "H 3.313 -0.551 -2.095", "H -1.111 -2.535 -2.675", "H -2.038 0.956 -1.537", "H -1.895 3.228 -0.867", "H -0.847 -1.484 0.967", "H -1.630 0.359 -3.024", "H -0.269 1.973 4.397", "H 0.614 -0.119 3.713", "H 1.744 -0.355 0.333", "H 0.249 -1.912 2.574", "H -1.892 2.194 0.260", "H 1.572 -0.274 2.524", "H -0.558 1.421 2.967", "H -1.020 0.129 0.807", "H -1.032 -2.826 2.574", "H 0.196 3.962 -0.796"], "intermediate 4": ["N -1.725 0.175 -2.019", "Si -0.157 -0.622 -1.266", "N -0.925 -2.375 -1.649", "F 0.560 -0.693 -2.783", "N 1.397 -1.465 -0.468", "Si 2.826 -1.785 -1.530", "O 1.925 0.809 1.132", "P 0.827 1.643 0.476", "O 0.488 0.924 -0.925", "O -0.506 1.529 1.275", "O 1.204 3.072 0.163", "O -1.054 -0.719 0.315", "O -0.693 1.166 3.928", "O 1.262 -0.723 3.268", "O -2.451 2.517 -0.436", "O -0.562 4.342 -1.430", "O -0.275 -2.482 1.980", "H -2.553 -0.427 -2.065", "H -0.302 4.160 -2.345", "H -1.824 -2.526 -1.175", "H -0.338 -3.174 -1.386", "H 1.165 -2.313 0.066", "H 3.871 -2.343 -0.643", "H 2.439 -2.776 -2.551", "H 3.265 -0.500 -2.101", "H -1.100 -2.484 -2.654", "H -2.014 1.021 -1.482", "H -1.908 3.212 -0.873", "H -0.820 -1.468 0.982", "H -1.547 0.491 -2.978", "H -0.379 1.953 4.396", "H 0.607 -0.129 3.700", "H 1.710 -0.777 0.260", "H 0.302 -1.889 2.547", "H -1.858 2.206 0.288", "H 1.555 -0.181 2.488", "H -0.620 1.390 2.961", "H -0.966 0.183 0.839", "H -0.958 -2.838 2.568", "H 0.130 3.892 -0.871"], "saddle 5": ["N -1.670 0.199 -2.071", "Si -0.157 -0.631 -1.242", "N -0.944 -2.374 -1.642", "F 0.610 -0.732 -2.738", "N 1.370 -1.496 -0.402", "Si 2.815 -1.853 -1.431", "O 1.905 0.813 1.186", "P 0.829 1.632 0.487", "O 0.530 0.914 -0.915", "O -0.543 1.487 1.248", "O 1.174 3.073 0.214", "O -1.081 -0.665 0.289", "O -0.742 1.248 3.944", "O 1.167 -0.712 3.316", "O -2.440 2.565 -0.523", "O -0.498 4.342 -1.479", "O -0.613 -2.380 2.176", "H -2.505 -0.390 -2.155", "H -0.208 4.135 -2.380", "H -0.394 -3.180 -1.326", "H -1.062 -2.503 -2.653", "H 1.108 -2.336 0.130", "H 3.829 -2.426 -0.518", "H 2.430 -2.845 -2.452", "H 3.295 -0.583 -2.001", "H -1.870 -2.489 -1.217", "H -1.970 1.048 -1.547", "H -1.865 3.243 -0.946", "H -0.928 -1.405 0.965", "H -1.441 0.510 -3.021", "H -0.402 2.045 4.379", "H 0.535 -0.092 3.744", "H 1.678 -0.814 0.328", "H 0.096 -1.845 2.635", "H -1.886 2.249 0.225", "H 1.487 -0.184 2.539", "H -0.672 1.434 2.973", "H -0.944 0.322 0.847", "H -0.191 -3.214 1.920", "H 0.165 3.892 -0.886"], "intermediate 5": ["N 0.667 -0.774 -2.466", "Si 1.027 -0.992 -0.581", "N -0.685 -1.895 -0.419", "F 1.726 -2.502 -0.938", "N 1.342 -1.329 1.305", "Si 2.527 -0.238 2.121", "O 0.471 2.948 -0.520", "P -0.554 1.731 -0.646", "O -1.683 2.038 0.312", "O 0.234 0.478 -0.129", "O -0.950 1.522 -2.091", "O 2.761 2.310 -1.656", "O -1.303 1.403 2.890", "O -1.322 -1.260 2.416", "O -2.763 -0.595 -2.105", "O -3.841 0.383 0.291", "O 2.552 -0.179 -0.730", "H 0.185 -1.568 -2.898", "H 1.541 -0.648 -2.983", "H -0.614 -2.900 -0.599", "H -1.405 -1.520 -1.064", "H 1.665 -2.300 1.405", "H 2.336 -0.467 3.574", "H 2.229 1.166 1.802", "H 3.890 -0.649 1.740", "H -1.083 -1.785 0.525", "H 0.442 -1.300 1.826", "H 0.086 0.070 -2.629", "H 2.736 1.358 -1.360", "H 2.697 2.281 -2.623", "H -2.050 1.765 3.389", "H -1.447 1.699 1.950", "H 1.343 2.779 -0.994", "H -1.479 -1.769 3.225", "H -3.287 -0.341 -1.312", "H -2.170 0.182 -2.228", "H -4.634 0.932 0.204", "H -3.084 1.024 0.319", "H 3.279 -0.757 -0.998", "H -1.380 -0.304 2.677"], "saddle 6": ["N 2.442 -0.398 -1.214", "Si 1.452 0.955 -0.283", "N 0.691 2.096 1.036", "F 2.913 1.611 0.112", "N 2.459 -0.350 2.235", "Si 1.269 -0.712 3.438", "O -2.000 -1.085 0.243", "P -0.620 -1.399 -0.286", "O 0.301 -0.183 0.142", "O -0.009 -2.701 0.134", "O -0.611 -1.380 -1.884", "O 0.979 1.818 -1.598", "O -4.237 -0.908 -1.261", "O -3.491 1.750 -1.573", "O -1.280 0.997 -2.863", "O -2.189 1.557 0.890", "O 2.662 -2.819 0.429", "H 3.294 -0.025 -1.642", "H -3.089 1.848 -0.679", "H -0.343 2.019 1.036", "H 1.006 1.868 1.984", "H 3.220 0.277 2.498", "H 1.815 -1.195 4.739", "H 0.502 0.530 3.726", "H 0.360 -1.748 2.904", "H 0.939 3.077 0.874", "H 2.716 -1.203 -0.619", "H -1.364 1.122 -3.820", "H 0.154 1.561 -2.078", "H 1.880 -0.797 -1.973", "H -3.405 -1.057 -0.742", "H -2.144 0.575 0.746", "H 2.845 -1.157 1.739", "H 3.007 -3.591 -0.043", "H -2.125 1.337 -2.450", "H -3.892 0.849 -1.536", "H -4.124 -1.429 -2.070", "H -0.938 -0.530 -2.299", "H 1.675 -2.858 0.318", "H -2.720 1.680 1.690"], "the products' complex": ["N -2.288 1.000 -0.986", "Si -1.108 -0.474 -1.419", "N -0.021 -1.918 -2.014", "F -1.958 -0.618 -2.812", "N 2.454 -2.105 -0.433", "Si 3.709 -1.283 -1.313", "O 1.991 0.963 0.281", "P 0.939 1.711 -0.640", "O 0.208 0.525 -1.442", "O -0.104 2.396 0.222", "O 1.677 2.546 -1.629", "O -1.532 -1.330 -0.088", "O -1.037 1.521 2.558", "O 1.128 -0.194 2.452", "O -1.554 4.484 -0.789", "O -2.990 -0.218 1.823", "O 0.077 -2.644 1.738", "H -3.222 0.708 -0.681", "H -3.142 -0.847 2.544", "H 0.327 -1.760 -2.966", "H -0.532 -2.806 -2.037", "H 2.647 -3.079 -0.196", "H 4.705 -0.584 -0.459", "H 4.412 -2.328 -2.100", "H 3.129 -0.295 -2.252", "H 0.829 -2.059 -1.417", "H -1.872 1.587 -0.249", "H -0.928 5.189 -1.010", "H -0.502 -2.282 1.029", "H -2.423 1.617 -1.794", "H -0.692 1.922 1.713", "H 0.346 0.364 2.665", "H 2.084 -1.638 0.394", "H -0.534 -3.001 2.400", "H -0.992 3.752 -0.438", "H 1.627 0.503 1.110", "H -1.151 2.251 3.184", "H -2.124 -0.928 0.614", "H 0.761 -1.091 2.257", "H -2.343 0.442 2.182"], "saddle 7": ["N 2.494 0.376 0.490", "Si 1.623 -0.499 -0.687", "N -0.088 0.091 -0.788", "F 2.173 0.250 -2.042", "N 1.822 -2.110 -1.181", "Si 2.366 -2.686 -2.732", "O -1.737 0.640 1.478", "P -1.220 1.177 2.808", "O 0.063 0.300 3.211", "O -0.656 2.651 2.598", "O -2.172 1.217 3.955", "O 0.716 -1.512 1.291", "O -1.832 -1.999 -1.691", "O -1.908 -2.008 1.060", "O 1.147 2.941 0.728", "O -0.455 2.847 -1.531", "O -2.810 2.429 -0.258", "H 3.415 0.707 0.201", "H -2.476 1.756 0.389", "H -0.556 0.284 0.125", "H -0.141 0.988 -1.308", "H 0.038 2.748 1.866", "H 2.312 -4.166 -2.678", "H 1.497 -2.204 -3.835", "H 3.756 -2.259 -3.028", "H -0.703 -0.597 -1.276", "H 2.525 0.047 1.452", "H -2.022 -2.126 -0.733", "H -0.195 -1.907 1.217", "H 0.645 3.001 -0.117", "H -2.673 -1.716 -2.079", "H 1.281 -2.198 1.681", "H 1.556 -2.841 -0.524", "H -3.476 1.966 -0.788", "H 1.633 2.083 0.671", "H -2.418 -2.515 1.710", "H -1.376 2.800 -1.163", "H -0.491 3.428 -2.304", "H 0.356 -0.336 2.508", "H -2.011 -1.048 1.302"], "intermediate 6": ["N 2.087 0.663 -0.835", "Si 0.969 -0.339 -1.687", "N -0.750 0.379 -1.750", "F 1.292 0.428 -3.172", "N 1.125 -1.897 -2.385", "Si 1.393 -2.270 -4.055", "O -2.135 0.544 0.841", "P -1.218 1.042 1.929", "O 0.119 0.312 1.989", "O -0.941 2.601 1.782", "O -1.984 0.945 3.309", "O 0.516 -1.147 -0.044", "O -0.492 1.536 5.382", "O -1.980 -2.052 0.124", "O 0.825 3.094 -0.091", "O -2.530 -1.761 -2.575", "O 1.792 1.008 3.993", "H 2.832 1.078 -1.392", "H 2.264 0.221 4.304", "H -1.388 -0.289 -2.232", "H -1.196 0.554 -0.828", "H -0.273 2.814 1.054", "H 1.391 -3.752 -4.168", "H 0.326 -1.734 -4.938", "H 2.695 -1.771 -4.566", "H -0.776 1.255 -2.282", "H 2.458 0.350 0.060", "H -1.436 1.198 4.122", "H 0.423 -0.544 0.789", "H 0.411 3.434 -0.899", "H -0.525 2.478 5.609", "H -0.322 -1.692 -0.029", "H 1.046 -2.701 -1.765", "H 0.408 1.391 4.988", "H 1.251 2.234 -0.359", "H -2.271 -2.693 0.791", "H -2.056 -2.431 -3.089", "H -2.427 -2.040 -1.638", "H 1.248 0.701 3.221", "H -2.173 -1.148 0.492"], "saddle 8": ["N 2.115 0.711 -0.680", "Si 1.041 -0.164 -1.741", "N -0.653 0.644 -1.902", "F 1.522 0.847 -3.061", "N 1.300 -1.582 -2.692", "Si 1.256 -3.239 -2.208", "O -2.531 -0.514 1.572", "P -1.455 0.485 1.970", "O -0.050 -0.059 2.047", "O -1.506 1.665 0.904", "O -1.928 1.093 3.352", "O 0.410 -1.162 -0.414", "O -0.200 2.769 4.378", "O -1.874 -2.078 -0.176", "O 0.744 2.862 0.454", "O -2.549 -1.355 -2.863", "O 1.872 1.396 3.269", "H 2.897 1.190 -1.122", "H 2.321 0.824 3.910", "H -1.333 -0.018 -2.329", "H -1.055 0.919 -0.995", "H -0.634 2.178 0.780", "H 1.705 -4.040 -3.379", "H 2.163 -3.552 -1.072", "H -0.101 -3.716 -1.835", "H -0.635 1.479 -2.495", "H 2.435 0.244 0.167", "H -1.289 1.770 3.755", "H -0.859 -1.759 -0.352", "H 0.634 3.530 -0.240", "H -0.254 3.646 3.968", "H 0.412 -0.752 0.485", "H 1.628 -1.417 -3.642", "H 0.637 2.366 4.028", "H 1.260 2.116 0.023", "H -1.854 -2.990 0.159", "H -2.114 -1.967 -3.476", "H -2.478 -1.788 -1.990", "H 1.222 0.808 2.803", "H -2.222 -1.392 0.639"], "intermediate 7": ["N 2.120 0.758 -0.694", "Si 1.067 -0.169 -1.741", "N -0.643 0.612 -1.929", "F 1.530 0.852 -3.073", "N 1.375 -1.577 -2.697", "Si 1.305 -3.230 -2.210", "O -2.586 -0.464 1.673", "P -1.428 0.531 2.005", "O -0.068 -0.092 2.072", "O -1.495 1.644 0.895", "O -1.915 1.145 3.360", "O 0.460 -1.169 -0.441", "O -0.180 2.711 4.443", "O -1.999 -2.087 -0.253", "O 0.690 2.848 0.408", "O -2.530 -1.409 -2.890", "O 1.891 1.400 3.268", "H 2.890 1.249 -1.145", "H 2.380 0.839 3.889", "H -1.301 -0.059 -2.374", "H -1.065 0.864 -1.025", "H -0.617 2.170 0.730", "H 1.784 -4.035 -3.369", "H 2.181 -3.554 -1.054", "H -0.062 -3.708 -1.880", "H -0.633 1.455 -2.510", "H 2.455 0.303 0.153", "H -1.257 1.798 3.800", "H -1.030 -1.839 -0.376", "H 0.567 3.517 -0.283", "H -0.231 3.616 4.097", "H 0.418 -0.766 0.452", "H 1.714 -1.409 -3.642", "H 0.658 2.329 4.070", "H 1.235 2.115 -0.019", "H -2.008 -3.019 0.014", "H -2.083 -2.050 -3.464", "H -2.455 -1.789 -1.985", "H 1.259 0.792 2.811", "H -2.392 -1.125 0.917"], "saddle 9": ["N 2.297 -1.960 2.334", "Si 1.087 -1.188 1.419", "N 0.630 -0.078 2.981", "F 1.517 -2.132 0.017", "N 1.372 0.287 0.438", "Si 2.890 0.492 -0.452", "O -0.449 0.293 -1.371", "P -0.958 -1.036 -2.028", "O 0.328 -1.904 -2.365", "O -1.762 -0.815 -3.249", "O -1.767 -1.819 -0.933", "O -1.710 1.621 2.412", "O -0.931 0.885 -5.248", "O 0.393 2.349 -3.242", "O -2.210 2.132 -0.211", "O -2.476 -0.940 2.925", "O -0.490 -1.743 1.304", "H 2.506 -1.768 3.308", "H 2.893 -2.681 1.940", "H 0.317 -0.644 3.777", "H 1.437 0.460 3.312", "H 1.148 1.155 0.932", "H 3.106 1.949 -0.602", "H 4.032 -0.109 0.276", "H 2.776 -0.135 -1.785", "H -0.127 0.605 2.797", "H 0.873 -2.117 -1.569", "H -1.189 -1.466 1.956", "H -1.985 2.378 2.950", "H -1.892 1.873 1.470", "H -0.334 0.394 -5.833", "H -1.229 0.225 -4.577", "H 0.325 0.270 -0.590", "H 0.165 1.726 -2.528", "H -1.948 3.013 -0.517", "H -1.618 1.512 -0.688", "H -2.386 0.032 2.773", "H -3.324 -1.188 2.527", "H -1.294 -1.852 -0.029", "H -0.011 1.926 -4.032"], "intermediate 8": ["N -2.205 -0.655 0.730", "Si -1.845 0.209 2.188", "N -2.299 1.877 1.333", "F -3.017 0.503 3.296", "N -1.463 -1.469 3.154", "Si 0.178 -2.201 2.887", "O -0.837 0.810 -2.915", "P 0.096 1.076 -1.654", "O 0.061 -0.278 -0.795", "O -0.537 2.207 -0.887", "O 1.536 1.256 -2.068", "O 3.245 -0.690 -2.868", "O 0.962 2.687 1.375", "O -0.312 -1.392 -4.266", "O 1.191 -2.444 -2.236", "O 3.183 1.545 0.126", "O -0.327 0.682 2.579", "H -2.876 -0.245 0.078", "H -2.359 -1.662 0.755", "H -1.732 2.038 0.474", "H -2.136 2.677 1.953", "H -2.207 -2.157 2.980", "H 1.119 -1.542 3.808", "H 0.534 -2.023 1.470", "H 0.052 -3.640 3.212", "H -3.286 1.927 1.059", "H -0.785 -0.443 -0.273", "H -1.559 -1.252 4.155", "H 3.369 -0.606 -3.825", "H 2.626 0.045 -2.622", "H 0.441 2.673 0.537", "H 1.833 2.327 1.088", "H -0.609 -0.008 -3.460", "H 0.267 -1.242 -5.029", "H 0.762 -1.827 -1.607", "H 2.018 -1.963 -2.477", "H 3.888 2.169 -0.101", "H 2.651 1.447 -0.703", "H 0.132 1.461 2.153", "H 0.249 -1.878 -3.606"], "saddle 10": ["N 1.396 -0.330 -0.299", "Si 1.460 0.360 1.336", "N 2.170 2.041 0.758", "F 2.858 0.121 2.155", "N 0.891 -1.387 2.097", "Si 2.062 -2.770 2.106", "O -2.539 -3.138 -0.167", "P -1.855 -1.817 -0.821", "O -2.116 -1.813 -2.308", "O -0.365 -2.100 -0.466", "O -2.376 -0.591 -0.090", "O -2.448 1.930 -1.112", "O -1.704 0.599 -3.478", "O 0.148 3.081 -1.008", "O 0.844 1.209 -2.826", "O -2.036 -0.210 2.498", "O 0.164 1.133 1.940", "H 0.421 -1.226 -0.442", "H 2.243 -0.861 -0.534", "H 2.359 2.662 1.553", "H 3.053 1.953 0.243", "H 0.583 -1.212 3.063", "H 2.831 -2.699 0.849", "H 1.277 -4.019 2.180", "H 2.922 -2.602 3.291", "H 1.497 2.541 0.143", "H 1.277 0.346 -1.068", "H -2.063 1.176 -2.765", "H -1.574 2.352 -0.966", "H -2.386 1.032 -0.699", "H -1.852 -0.314 -3.114", "H 0.178 3.991 -1.338", "H 0.041 -1.683 1.594", "H 0.449 2.511 -1.763", "H 1.384 1.401 -3.607", "H -0.053 0.939 -3.166", "H -2.757 0.355 2.814", "H -2.240 -0.395 1.535", "H -0.655 0.637 2.237", "H -3.490 -3.201 -0.354"], "intermediate 9": ["N 0.975 -0.782 -1.936", "Si 0.968 -1.494 -0.163", "N -0.837 -1.829 -0.273", "F 1.881 -2.727 -0.710", "N 0.989 -2.348 1.578", "Si 2.492 -2.076 2.562", "O -0.042 4.063 -1.455", "P -0.067 2.527 -0.910", "O -1.081 2.564 0.222", "O 1.349 2.179 -0.453", "O -0.493 1.639 -2.088", "O -3.138 0.824 0.608", "O -0.370 1.600 2.633", "O -1.412 -0.868 2.365", "O -2.438 -0.205 -1.877", "O 0.864 1.950 -4.424", "O 1.506 -0.145 0.533", "H 1.934 -0.559 -2.227", "H 0.428 0.106 -2.032", "H -1.031 -2.823 -0.462", "H -1.379 -1.274 -0.992", "H 0.799 -3.356 1.495", "H 2.613 -3.240 3.465", "H 2.299 -0.831 3.324", "H 3.639 -2.009 1.639", "H -1.290 -1.607 0.635", "H 0.185 -1.959 2.111", "H 0.613 -1.435 -2.640", "H -2.414 1.484 0.453", "H -2.734 0.176 1.215", "H -0.815 2.156 3.290", "H -0.601 2.003 1.751", "H 0.533 4.177 -2.229", "H -1.901 -1.140 3.156", "H -2.888 0.096 -1.054", "H -1.775 0.517 -2.031", "H 1.800 1.978 -4.175", "H 0.382 1.846 -3.565", "H 1.490 0.790 0.099", "H -1.033 0.033 2.562"], "saddle 11": ["N 2.033 -0.800 -0.860", "Si 1.610 0.276 0.666", "N 1.304 1.397 2.231", "F 3.208 0.441 0.955", "N 0.832 -1.118 1.492", "Si 1.801 -2.355 2.355", "O -2.849 -2.918 -0.365", "P -1.821 -1.735 -0.821", "O -1.848 -1.637 -2.329", "O -0.475 -2.284 -0.291", "O -2.239 -0.456 -0.105", "O -2.435 1.893 -1.319", "O -0.863 0.660 -3.368", "O -0.861 3.239 0.412", "O 1.870 0.790 -3.268", "O -1.491 0.364 2.330", "O 0.752 1.259 -0.297", "H 1.250 -1.433 -1.083", "H 2.868 -1.385 -0.756", "H 1.805 1.073 3.066", "H 1.602 2.366 2.076", "H 0.080 -0.761 2.114", "H 2.769 -2.895 1.377", "H 0.858 -3.393 2.818", "H 2.500 -1.721 3.493", "H 0.302 1.420 2.474", "H 2.162 -0.212 -1.708", "H -1.329 1.286 -2.775", "H -3.365 2.084 -1.509", "H -2.421 0.992 -0.881", "H -1.179 -0.220 -3.033", "H -0.586 4.094 0.049", "H 0.154 -1.703 0.646", "H -1.545 2.893 -0.217", "H 2.180 0.372 -4.084", "H 0.879 0.751 -3.319", "H -2.121 0.066 3.001", "H -1.845 0.035 1.457", "H 0.216 2.030 0.041", "H -3.760 -2.755 -0.661"], "intermediate 10": ["N -0.421 -3.192 0.086", "Si -0.893 -1.798 -1.207", "N -1.319 -0.603 -2.667", "F -1.039 -3.022 -2.298", "N -2.241 -1.317 -0.258", "Si -3.424 -0.043 -0.283", "O -0.411 0.264 2.269", "P 0.748 -0.812 2.458", "O 0.104 -2.125 2.781", "O 1.584 -0.335 3.733", "O 1.660 -0.799 1.243", "O 0.605 -1.111 -1.117", "O 2.758 1.527 0.443", "O -0.720 2.118 -1.722", "O 1.781 1.116 -2.177", "O 0.147 2.424 0.914", "O 2.902 1.951 3.250", "H -0.253 -2.860 1.056", "H -1.150 -3.912 0.146", "H -0.631 -0.727 -3.418", "H -1.267 0.398 -2.405", "H -2.315 -1.829 0.622", "H -4.616 -0.521 0.458", "H -2.949 1.207 0.363", "H -3.803 0.278 -1.680", "H -2.235 -0.771 -3.094", "H 0.432 -3.678 -0.207", "H 2.637 1.528 -0.530", "H 1.401 0.241 -1.913", "H 0.199 1.944 -2.036", "H 2.418 0.636 0.721", "H -1.015 2.913 -2.192", "H 2.934 2.022 2.274", "H 2.078 0.525 3.584", "H 2.215 0.974 -3.032", "H -0.257 2.364 0.017", "H 1.107 2.271 0.755", "H 2.385 2.719 3.539", "H 1.048 -1.062 -0.216", "H -0.185 1.097 1.738"], "saddle 12": ["N -0.596 2.205 0.460", "Si -1.039 0.381 0.888", "N -1.206 -1.534 0.839", "F -2.116 0.426 -0.388", "N -2.162 0.693 2.179", "Si -1.789 0.842 3.851", "O 2.441 0.837 0.140", "P 1.867 -0.248 -0.888", "O 2.279 -1.637 -0.484", "O 2.592 0.105 -2.240", "O 0.359 -0.021 -0.988", "O -0.587 1.776 -2.890", "O 2.005 2.389 -3.330", "O -0.983 -1.767 -2.685", "O 0.372 -3.568 -0.981", "O 1.721 -2.044 2.187", "O 0.407 0.316 1.777", "H -1.422 2.721 0.146", "H 0.108 2.293 -0.280", "H -2.161 -1.791 0.575", "H -0.583 -2.025 0.184", "H -3.143 0.803 1.926", "H -0.882 1.984 4.153", "H -3.062 1.065 4.586", "H -1.141 -0.375 4.412", "H -1.041 -1.949 1.761", "H -0.228 2.694 1.281", "H 2.251 3.153 -2.785", "H -0.995 1.284 -3.619", "H -0.321 1.090 -2.235", "H 1.019 2.307 -3.246", "H -0.526 -1.102 -2.119", "H 2.394 1.019 -2.637", "H -0.580 -1.665 -3.560", "H 1.118 -2.946 -0.819", "H -0.141 -3.118 -1.686", "H 1.202 -2.855 2.295", "H 1.966 -2.019 1.230", "H 0.761 -0.562 2.058", "H 1.840 0.843 0.933"], "intermediate 11": ["N -0.995 2.094 -0.406", "Si -1.334 0.257 0.154", "N -1.610 -1.634 0.474", "F -2.640 0.223 -0.933", "N -2.379 0.751 1.512", "Si -1.902 1.282 3.065", "O 1.985 0.358 -0.496", "P 1.194 -0.467 -1.599", "O 1.606 -1.908 -1.629", "O 1.559 0.170 -2.986", "O -0.297 -0.242 -1.312", "O 0.594 -1.997 2.490", "O 1.123 2.702 -3.318", "O 2.127 3.169 -0.835", "O -0.547 -3.610 -1.533", "O 2.337 -3.098 0.721", "O 0.115 0.336 1.153", "H -0.255 2.539 0.144", "H -1.837 2.661 -0.281", "H -2.606 -1.811 0.629", "H -1.309 -2.254 -0.295", "H -3.378 0.798 1.317", "H -1.025 2.489 3.060", "H -3.130 1.642 3.829", "H -1.177 0.256 3.868", "H -1.122 -1.959 1.317", "H -0.719 2.172 -1.388", "H 1.435 3.035 -2.438", "H 0.985 -1.958 3.375", "H 1.266 -2.440 1.909", "H 0.196 2.976 -3.394", "H 2.200 2.204 -0.675", "H 1.328 1.153 -3.118", "H 3.039 3.495 -0.842", "H 0.247 -3.035 -1.644", "H -0.988 -3.593 -2.395", "H 2.193 -4.048 0.595", "H 2.086 -2.684 -0.142", "H 0.292 -0.450 1.723", "H 1.342 0.423 0.323"], "saddle 13": ["N -1.963 0.234 1.852", "Si -0.244 -0.419 1.125", "N -1.257 -1.993 0.534", "F -0.039 -1.208 2.635", "N 1.298 -1.160 0.433", "Si 2.168 -2.403 1.297", "O -2.349 0.296 -2.259", "P -1.023 0.814 -1.787", "O -1.046 2.400 -1.765", "O 0.151 0.401 -2.714", "O -0.681 0.390 -0.350", "O 0.525 1.047 1.698", "O 2.404 1.945 -2.295", "O -0.148 3.365 0.486", "O -3.808 -0.764 -0.271", "O 1.142 -1.709 -2.091", "O 2.952 1.734 0.439", "H -1.936 1.254 1.924", "H -0.658 2.809 -0.921", "H -0.815 -2.449 -0.269", "H -1.331 -2.703 1.268", "H 1.950 -0.396 0.224", "H 1.279 -3.569 1.509", "H 3.312 -2.837 0.452", "H 2.726 -1.971 2.604", "H -2.219 -1.763 0.234", "H -2.147 -0.122 2.794", "H -4.599 -1.219 -0.595", "H 0.783 1.013 2.629", "H -2.781 0.002 1.272", "H 1.591 1.418 -2.485", "H 0.675 3.869 0.391", "H 0.639 -0.701 -2.456", "H 2.725 1.828 -0.514", "H -3.364 -0.371 -1.070", "H 0.105 2.547 0.992", "H 2.172 2.852 -2.543", "H 1.181 -1.574 -1.023", "H 2.098 1.553 0.886", "H 0.531 -2.443 -2.272"]}, "run_times": ["search by a learned potential (OrbMol-v2) plus a model of solvation (40 atoms): 1,367 s on 32 vCPUs (AMD EPYC).", "convergence of saddles, with the descents to their ends, by B3LYP-D4 in C-PCM water, in PySCF, 14 runs (40 atoms): 559 to 3,315 s each on 16 vCPUs (AMD EPYC, Intel Xeon).", "relaxation of the lowest candidates by B3LYP-D4 in C-PCM water, in PySCF, 14 runs (40 atoms): 109 to 1,381 s each on 16 vCPUs (AMD EPYC, Intel Xeon).", "vibrations by B3LYP-D4 in C-PCM water, in PySCF, 52 runs (40 atoms): 896 to 1,947 s each on 32 vCPUs (AMD EPYC, Intel Xeon).", "def2-TZVPD single points in PySCF, in four functionals in SMD water, and in ωB97M-V also in C-PCM and a vacuum, 26 runs (40 atoms): 769 to 1,608 s each on 16 vCPUs (AMD EPYC, Intel Xeon).", "search by a learned potential (OrbMol-v2) plus a model of solvation, 7 runs (14 to 26 atoms): 65 to 1,265 s each on 16 vCPUs (AMD EPYC, Intel Xeon).", "relaxation of the lowest candidates by B3LYP-D4 in C-PCM water, in PySCF, 3 runs (7 to 14 atoms): 19 to 169 s each on 4 vCPUs (AMD EPYC).", "vibrations by B3LYP-D4 in C-PCM water, in PySCF, 5 runs (14 to 26 atoms): 147 to 778 s each on 16 vCPUs (AMD EPYC, Intel Xeon).", "relaxation of the lowest candidates by B3LYP-D4 in C-PCM water, in PySCF, 4 runs (15 to 26 atoms): 196 to 778 s each on 8 vCPUs (AMD EPYC).", "def2-TZVPD single points in PySCF, in four functionals in SMD water, and in ωB97M-V also in C-PCM and a vacuum, 7 runs (7 to 26 atoms): 45 to 909 s each on 4 vCPUs (AMD EPYC).", "search by a learned potential (OrbMol-v2) plus a model of solvation, 2 runs (7 to 8 atoms): 22 to 161 s each on 4 vCPUs (AMD EPYC).", "vibrations by B3LYP-D4 in C-PCM water, in PySCF, 2 runs (7 to 8 atoms): 32 to 79 s each on 4 vCPUs (AMD EPYC)."]}